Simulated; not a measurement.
{"fragment": "IrH(PF3)3", "formula": "IrP3HF9", "covered_by": "P*, 8 in the cell, or 5.0 a nm²", "face": "Ir(111)", "about": "Part of a network of reactions for the thermal atomic layer deposition of Ir on itself. The slab was cut from the crystal at rev-vdW-DF2's lattice (a = 3.859 Å), and is 11.1 Å thick, with its lowest 67% of atoms held. In rev-vdW-DF2's tests of this slab with Cl, CO and an adatom, a finer k-mesh than the energies' moved an energy of adsorption by up to 0.02 eV (1.0%), a wider cell (where the site was the same) by 0.05 eV (2.3%), and more held layers by 0.06 eV (2.9%), where the percentages are of those energies' mean size.", "method": "Plane-wave PAW DFT in our DFT code. rev-vdW-DF2 made the structures and vibrations, from starts that learned potentials proposed, and r²SCAN+rVV10, optB88-vdW and RPBE are single points on those structures. optB88-vdW is close kin to rev-vdW-DF2, so their agreement shows little. RPBE has no dispersion, so it binds large fragments too weakly, to the slab and to each other. A star marks what is adsorbed. Energies are electronic, with no zero-point energy unless they say so. PET-MAD ran with D3 dispersion. The slab is Ir150, with its lowest 100 atoms held, in a cell of 1.61 nm² by 30 Å, with a dipole correction. Its k-mesh is 2×2 shifted for structures and 3×3 shifted for energies, which are extrapolated from a Gaussian smearing of 0.2 eV. Each energy had a search for lower electronic states. rev-vdW-DF2's also tested for a magnet, and the other methods have spin only where it found one. In a bond or a structure the slab's atoms are marked (s) and the layer's (l), and z is from the slab's highest atom under the layer alone. Atoms count as bonded within 1.22 times the sum of their covalent radii plus 0.1 Å, and hollows of different stacking aren't told apart. Wavenumbers are with the slab held still, so by the reduced mass the stretch of a bond to one of its atoms is too low, by up to about half where that atom is much the lighter. The layer is held still too, so the stretch of a heavy atom's bond to one of its light atoms can be several times too low. The layer serves as the surface. Its atoms stay near their places in the lowest arrangement found in which all touch the slab, and none of the slab's moves by over about 1.8 Å. Each energy is taken against that layer alone. Whatever the equation names is added to the whole layer. Whether such a layer would form, or last at a process's temperature, isn't tested here.", "the_layer_alone_in_rev-vdW-DF2": {"copies_by_their_bonds": {"P to 3 Ir": 8}}, "known_errors": ["Against 9 binding energies of H, O and small molecules on Ru, Rh and Ir, derived from measurements, the mean absolute error was 0.33 eV (29% of the mean size) in rev-vdW-DF2, 0.49 (43%) in r²SCAN+rVV10, 0.33 (29%) in optB88-vdW and 0.29 (25%) in RPBE. In rev-vdW-DF2, all of them were too strong. RPBE's error is mostly that of NH₃ and two alkanes, which it binds too weakly or not at all. In rev-vdW-DF2, 7 differences between them of over 0.2 eV (0.61 on average) were 25% off, and 100% had the right sign. So rev-vdW-DF2 missed our pass mark (0.2 eV and 25%, with differences under 50% off and 85% right in sign). Trends between faces are barely tested. No measured case had a halogen, a precursor or a large ligand, or was on Mo or a compound.", "In all 26 whole reactions that were checked against tabulated enthalpies (of metal halides, carbonyls and RuO₄), all four methods put the way from the gaseous precursor to the film too far uphill, by a mean 1.6 to 1.9 eV a molecule (47% to 57% of the mean size). Their spread doesn't show this error, and how it's shared among the steps is unknown.", "That check is of clean faces. Among spectators only two values were checked, water's binding among O on Ru and CO's barrier to burning among O on Rh (with 0.44 of a layer, against the measured 0.5), and the mean absolute error was 0.18 eV (20% of the mean size) in rev-vdW-DF2, 0.33 (37%) in r²SCAN+rVV10, 0.18 (21%) in optB88-vdW and 0.27 (30%) in RPBE. These are too few for a pass.", "A lower arrangement may exist. A fragment that is no step's reactant has seldom had such a start.", "Of 161 random states and tops on covered faces, a search twice as long from another seed found one lower by over 0.1 eV for 29 (18%), by 1.12 eV at most, and only a higher one for 25. It found one for 1 of the 2 that had none.", "In 14 random cases with no spin in the narrower cells, VASP's r²SCAN+rVV10 gave the saddles' heights over their two ends within 0.008 eV of this program's on average (1.0% of their mean size), and 0.04 eV at worst."], "search": "The learned potential PET-MAD relaxed 112 starts, and then 96 changes to the lowest. Another learned potential relaxed the lowest again, with more starts. DFT relaxed 4 of the proposed structures.", "reaction": "Ir(solid) + 9 HF(g) + 3 PH3(g) → IrH(PF3)3* + 8.5 H2(g)", "its_energy_eV": {"covered": {"rev-vdW-DF2": -6.62, "r²SCAN+rVV10": -7.64, "optB88-vdW": -7.21, "RPBE": -4.43, "range": "3.21 eV, 50% of their mean size (1.02 eV without RPBE)", "signs": "agree"}, "clean": {"rev-vdW-DF2": -8.22, "r²SCAN+rVV10": -9.6, "optB88-vdW": -8.71, "RPBE": -5.21}}, "rise_from_the_clean_face_eV": {"rev-vdW-DF2": 1.6, "r²SCAN+rVV10": 1.96, "optB88-vdW": 1.5, "RPBE": 0.78, "range": "1.18 eV, 81% of their mean size (0.46 eV without RPBE)", "signs": "agree"}, "in_rev-vdW-DF2": {"bonded": "Ir to 1 P", "bonded_on_the_clean_face": "Ir to 3 Ir; P to 1 Ir; H to 1 Ir", "bonds_to_the_slab_Å": {"Ir1–P(l)": [2.29]}, "own_bonds_Å": {"Ir1–P3": 2.22, "F2–P3": 1.58, "P3–F4": 1.58, "P3–F5": 1.57, "Ir1–P7": 2.25, "F6–P7": 1.57, "P7–F8": 1.57, "P7–F9": 1.57, "Ir1–P11": 2.22, "F10–P11": 1.58, "P11–F12": 1.58, "P11–F13": 1.58, "Ir1–H14": 1.64}, "bader_charge_e": -0.11, "bader_charges_e": {"Ir1": -0.18, "F2": -0.8, "P3": 2.45, "F4": -0.79, "F5": -0.8, "F6": -0.8, "P7": 2.45, "F8": -0.79, "F9": -0.8, "F10": -0.79, "P11": 2.45, "F12": -0.79, "F13": -0.8}, "work_function_eV": {"the_layer_alone": 5.35, "with_it": 5.43}, "wavenumbers_cm-1": "13 14 19 22 30 34 36 38 50 61 64 110 173 180 188 198 210 214 230 247 249 339 344 347 350 365 367 482 484 501 650 705 802 805 823 827 833 839 842 856 864 2055", "structure_Å": "Ir1 0.00 0.00 3.76; F2 -2.33 -2.24 4.43; P3 -1.96 -0.71 4.52; F4 -2.35 -0.49 6.04; F5 -3.27 -0.11 3.89; F6 2.69 -1.93 3.80; P7 1.15 -1.91 4.10; F8 1.19 -2.52 5.55; F9 0.73 -3.21 3.32; F10 0.94 2.28 5.92; P11 1.43 1.43 4.69; F12 2.79 0.92 5.28; F13 1.97 2.63 3.83; H14 -0.83 1.39 3.52; P(l) 0.10 -0.06 1.48"}, "run_times": ["a search for a fragment's layers with the learned potential PET-MAD (179 atoms): 5,895 s on 16 vCPUs (AMD EPYC).", "anneals by molecular dynamics, and relaxations with a learned potential, and not DFT (158 atoms): 107 s on one shared H100.", "relaxations with a learned potential, and not DFT, 2 runs (158 to 172 atoms): 1 to 21 s each on one shared H100.", "rev-vdW-DF2 relaxation of a slab in our DFT code, 8 runs (158 to 172 atoms): 166 to 5,423 s each on 16 vCPUs (AMD EPYC, Intel Xeon).", "a run of our DFT code that needed more memory, 3 runs (158 to 172 atoms): 308 to 475 s each on 16 vCPUs (Intel Xeon).", "rev-vdW-DF2 single point on a slab in our DFT code, with a search for lower electronic states, 3 runs (158 to 172 atoms): 786 to 4,593 s each on 32 vCPUs (AMD EPYC, Intel Xeon).", "a search for a fragment's poses with the learned potential PET-MAD (172 atoms): 2,780 s on 16 vCPUs (Intel Xeon).", "r²SCAN+rVV10 single point on a slab in our DFT code, with a search for lower electronic states, 2 runs (158 to 172 atoms): 952 to 4,669 s each on 16 vCPUs (Intel Xeon).", "optB88-vdW single point on a slab in our DFT code, with a search for lower electronic states, 2 runs (158 to 172 atoms): 225 to 729 s each on 16 vCPUs (AMD EPYC, Intel Xeon).", "RPBE single point on a slab in our DFT code, with a search for lower electronic states, 2 runs (158 to 172 atoms): 215 to 765 s each on 16 vCPUs (AMD EPYC, Intel Xeon).", "rev-vdW-DF2 single point on a slab in our DFT code, with a search for lower electronic states (158 atoms): 116 s on 16 vCPUs (AMD EPYC).", "rev-vdW-DF2 force constants of an adsorbate by finite differences in our DFT code, 3 runs (172 atoms): 1,386 to 5,132 s each on 16 vCPUs (AMD EPYC, Intel Xeon)."]}